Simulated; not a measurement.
{"formula": "UNpO5", "space_group": "C2/c", "property": "orbital make-up of the electronic states", "method": {"name": "r²SCAN+U (U = 1 eV on uranium and 1 eV on Np), with Löwdin's projections of the states", "program": "dft", "known_error": "We haven't tested it with a U on an f shell, and without a U another choice of orbitals often changes a share by 10 to 60% of itself, and typically moves a centre by 0.1 eV, or by 0.3 for an early metal's d and 0.7 for a metal's p."}, "notes": ["The DFT code projects the states on free atoms' orbitals, made orthogonal by Löwdin's method, and our own script averages over energy, so counts and shares are approximate.", "A shell's centre is the mean energy of the middle 80% of its filled states, over all its element's atoms, and its marks are the means around their 10% and 90% points. Its count includes its share of the bonds, so a formally empty shell has one too.", "What a shell has below the lowest energy that is counted, as in the 2s bands of N, O and F, is left out, so its count can be short.", "Energies are from the valence-band top, and states are counted down to −12 eV. A shell may have gaps between its marks, so its centre is a mean and needn't be a level. Weight in a distant band can pull a mark far out, and the centre too.", "The U lowers the filled states of the shell that it acts on and raises the empty ones, so these figures depend on its size.", "In reality the 5f states of U and Np are much changed by spin–orbit coupling and by correlation, which are left out, so their figures are only a rough guide.", "The shares of the highest filled and the lowest empty state are means over any states that are degenerate with them. Those within 0.3 eV can differ, since a flatter band nearby can outweigh that state.", "The rest of the states lies in shells that aren't named, such as most elements' outer s, or in no orbital, as between the atoms. Most metals' empty p shells aren't projected on, so their neighbours' counts and shares take in part of that weight.", "The d shells of U and Np are wide enough to take in part of the neighbours' states, so their weight in the filled states can be too high.", "The remaining notes are on the crystal's structure and ground state.", "The ground state's moments on uranium and neptunium are the spins alone, without the orbital moments that spin–orbit coupling brings. The real moments on uranium and neptunium, and their order, may be quite different, or they may vanish.", "In our tests on UO₂, CeO₂ and CeF₃, the gap in r²SCAN+U was about 1 to 3 eV too narrow (against the measured gaps in Chen and Kaltsoyannis, J. Phys. Chem. C 126, 11426, 2022; Lukens et al., Chemical Science, 2023; and Itoh et al., Journal of Luminescence, 2009).", "With spin–orbit coupling a gap in r²SCAN+U is usually too narrow, so it needn't be nearer the real one than the gap without.", "r²SCAN+U can choose the wrong magnetic order, or give one to a crystal that really has none."], "caution": "The crystal's structure or ground state is in some doubt; see the notes after the results.", "values": {"filled_shells": {"U 6d": {"electrons_per_atom": 1.5, "centre_eV": -4.15, "lower_mark_eV": -5.3, "upper_mark_eV": -2.8}, "U 5f": {"electrons_per_atom": 2.6, "centre_eV": -1.7, "lower_mark_eV": -3.8, "upper_mark_eV": 0.0}, "Np 6d": {"electrons_per_atom": 1.5, "centre_eV": -4.35, "lower_mark_eV": -5.5, "upper_mark_eV": -2.8}, "Np 5f": {"electrons_per_atom": 3.6, "centre_eV": -1.94, "lower_mark_eV": -4.0, "upper_mark_eV": -0.7}, "O 2p": {"electrons_per_atom": 4.5, "centre_eV": -3.43, "lower_mark_eV": -5.0, "upper_mark_eV": -2.2}}, "shares_within_0.3_eV_of_the_valence_band_top_percent": {"U 5f": 95, "O 2p": 2, "Np 5f": 2}, "shares_within_0.3_eV_of_the_conduction_band_bottom_percent": {"Np 5f": 75, "U 5f": 14, "O 2p": 8, "U 6d": 1, "the rest": 2}, "shares_of_the_highest_filled_state_percent": {"U 5f": 95, "O 2p": 2, "Np 5f": 2}, "shares_of_the_lowest_empty_state_percent": {"Np 5f": 79, "U 5f": 11, "O 2p": 5, "U 6d": 1, "the rest": 3}}, "structure": {"cell": {"a": 9.289, "b": 6.673, "c": 8.087, "beta": 115.64}, "sites": [["U", "4e", 0, 0.4627, 0.25], ["Np", "4a", 0, 0, 0], ["O", "4e", 0, 0.1036, 0.25], ["O", "8f", 0.0082, 0.2972, 0.9655], ["O", "8f", 0.2281, 0.468, 0.3611]], "relaxed_in": "r²SCAN+U (U = 1 eV on uranium and 1 eV on Np)", "starting_structure": "a calculated one from the Alexandria database"}, "ground_state": {"method": "r²SCAN+U", "program": "dft", "energy_above_hull_meV_per_atom": 42, "magnetic_order": "antiferromagnetic"}, "notes_on_the_results": {"notes": ["The remaining notes are on the crystal's structure and ground state.", "The electrons with a U may settle in several states, and this is the lowest that a search found in this cell."]}, "run_times": {"this_property": ["r²SCAN+U single point with density of states (28 atoms, 60 k-points, 528-point k-mesh for the density of states, spin-polarised): 23 min on 16 vCPUs (Intel Xeon)."]}}